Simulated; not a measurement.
{"formula": "C4H5O3F3", "space_group": "P-1", "property": "spin–orbit splittings at the band edges", "method": {"name": "r²SCAN with spin–orbit coupling", "program": "dft", "known_error": "In our tests on 11 semiconductors with no atom heavier than tellurium, r²SCAN's split-off energies were typically 5% under the measured ones (in Carrier and Wei, arXiv:cond-mat/0403409), while its gaps are usually too narrow, and its spin splittings have had only one test against measurement (Sakano et al., arXiv:1205.3005)."}, "notes": ["The bands, and so the gap, were made self-consistent with spin–orbit coupling, with no atom moved.", "The crystal has an inversion, which with time reversal keeps every level twofold, so no band's spins are split.", "Coordinates of k are in the reciprocal axes of the conventional cell.", "The remaining notes are on the crystal's structure and ground state.", "In a crystal of molecules, the gap in r²SCAN+rVV10 was typically 35 to 45% narrower than by G₀W₀ in our tests."], "structure": {"cell": {"a": 5.794, "b": 5.874, "c": 9.326, "alpha": 95.69, "beta": 92.08, "gamma": 116.98}, "sites": [["C", "2i", 0.0562, 0.1794, 0.3593], ["C", "2i", 0.165, 0.7206, 0.8405], ["C", "2i", 0.2112, 0.8824, 0.714], ["C", "2i", 0.374, 0.1666, 0.7684], ["H", "2i", 0.2371, 0.6325, 0.5635], ["H", "2i", 0.278, 0.2291, 0.8497], ["H", "2i", 0.3544, 0.1265, 0.3317], ["H", "2i", 0.4004, 0.2769, 0.6777], ["H", "2i", 0.4375, 0.8014, 0.1845], ["O", "2i", 0.1428, 0.3172, 0.4747], ["O", "2i", 0.1755, 0.0727, 0.2844], ["O", "2i", 0.3482, 0.805, 0.6151], ["F", "2i", 0.0159, 0.4692, 0.7919], ["F", "2i", 0.0476, 0.7865, 0.9456], ["F", "2i", 0.3911, 0.745, 0.8997]], "relaxed_in": "r²SCAN+rVV10", "starting_structure": "a measured one from the Crystallography Open Database"}, "values": {"r²SCAN_gap_without_the_coupling_eV": 5.45, "r²SCAN_gap_with_the_coupling_eV": 5.45, "valence_top_at": "zone-boundary point k = (0.5, −0.5, 0.5)", "conduction_bottom_at": "near k = (0.04, −0.25, 0.38)", "valence_spin_splitting_meV": 0, "valence_spin_splitting_coefficient_α_eV_Å": 0, "conduction_spin_splitting_meV": 0, "conduction_spin_splitting_coefficient_α_eV_Å": 0}, "ground_state": {"method": "r²SCAN+rVV10", "program": "dft", "energy_above_hull_meV_per_atom": 188, "magnetic_order": "none"}, "notes_on_the_results": {"notes": ["Without the coupling, neither edge is a threefold level that lies clear of the other bands, so no split-off energy is given.", "The remaining notes are on the crystal's structure and ground state.", "Its volume ends 6% smaller than in the measured structure from which it began. The calculation leaves out thermal and zero-point expansion."]}, "run_times": {"this_property": ["r²SCAN single point, 2 runs (30 atoms): 5 s (40 k-points) and 24 s (144 k-points) on 16 vCPUs (Intel Xeon).", "r²SCAN single point with band energies, 3 runs (30 atoms, 40 k-points): from 8 s (bands at 67 k-points) to 15 s (bands at 145 k-points) on 16 vCPUs (Intel Xeon), summing to 35 s.", "r²SCAN+SOC single point with band energies (30 atoms, 40 k-points, with a search for the band edges over many further k-points): 9 s on 16 vCPUs (AMD EPYC).", "Together these used 19 vCPU-minutes."]}}